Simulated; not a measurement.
{"material": "amorphous SiO₂/largely crystalline HfO₂ with an oxide layer of 75% Y and 25% Ge", "family": "dipole layers between amorphous silica and largely crystalline hafnia", "design": {"dopant": "Y", "codopant": "Ge", "share": 25}, "added_cations_1e14_per_cm2": {"Ge": 1.81, "Y": 5.44}, "method": "Learned potentials made this structure. NEP89 quenched the two films, and PET-MAD relaxed them, and then, with every mass set to 25 u, melted the middle of the stack at 5000 K, held it at 3200 K for 4.5 ps, cooled it to 1400 K in 9 ps and then to 100 K, and relaxed it. r²SCAN at 500 eV (PAW, Γ point, dipole correction) then relaxed it for up to 12 steps, towards 0.12 eV/Å. Atoms tagged 0 stayed where the potentials put them, and those tagged 2 moved as one body. The undoped stacks' and crystalline oxides' values were calculated beforehand in the DFT code, with the same PAW files. A threshold shift is the vacuum step of a blank, which is the same stack with a layer of HfO₂, less this stack's.", "check_against_measurements": "This method missed its check: for six elements, differences between mean shifts were 0.32 V off, where 0.25 was allowed and predicting no change gives 0.44. That supports a large change's direction, and not its size. The other quantities are unchecked. No measured shift was compared for Ge. Measured with Y alone, in other stacks: −0.14 V for 0.1 nm of its oxide, and −0.22 V for 0.7 nm (Zheng et al., IEEE Transactions on Electron Devices, 2022).", "limits": "There is no silicon channel, gate metal or fixed charge, and the layer was put at the interface by hand. The potentials have no explicit long-range electrostatics. PET-MAD's energies favour large dipoles more than r²SCAN's do, so it probably exaggerates differences between layers. The slab's free faces can set its gap. The melt's height is fixed by an assumed volume for each oxide, which the added thickness mostly repeats.", "note": "This is one small glass. Its step scatters from glass to glass by 0.6 to 1.2 V, depending on the layer, so only the mean of many is a prediction. A state's shares are as the DFT code divides it among the atoms, and another division would give other shares.", "zero_of_the_shifts": "The blank only adds HfO₂ to HfO₂, which should shift nothing, yet its vacuum step lies 0.26 ± 0.05 V from that of the stack with no layer, for an unknown cause. So the zero of these shifts is unsure by about that much, and those from the blank were mostly more negative than the measured ones.", "threshold_shift_of_all_cells_V": {"mean": -0.322, "standard_error": 0.075, "cells": 128, "mean_from_the_stack_with_no_layer": -0.057}, "r2SCAN": {"vacuum_step_hafnia_less_silica_eV": -0.168, "slab_gap_eV": 3.851, "highest_filled_state_shares": {"O": 0.95, "Si": 0.01, "Hf": 0.03, "Y": 0.02, "Ge": 0.0}, "lowest_empty_state_shares": {"O": 0.65, "Si": 0.19, "Hf": 0.0, "Y": 0.15, "Ge": 0.0}, "threshold_shift_V": -1.109, "largest_force_left_eV_per_angstrom": 0.069, "dopants": {"Ge": {"effective_coordination_number": 4.34, "oxygen_bond_angstrom": 1.785, "share_of_its_oxygens_on_Si": 0.22, "share_of_its_oxygens_on_Hf": 0.56}, "Y": {"effective_coordination_number": 5.39, "oxygen_bond_angstrom": 2.259, "share_of_its_oxygens_on_Si": 0.32, "share_of_its_oxygens_on_Hf": 0.64}}, "Si_O_Si_bridges": 44, "oxygens_on_one_Si": 8, "O_O_bonds": 0}, "structure_from_the_learned_potentials": {"cell_angstrom": [10.5, 10.5, 29.0], "elements": "O O O O O O Si O Si Si Si O O O O O Si Si Si O O O O O O Si Si Si O O O Si O O O O Si O O O O Si O O O O Si Si O O Si Si O O Si O O O O O Si Si Si Si O O O Si O O O Si O O Hf O O Hf Hf Hf O O O Hf O O O O Hf O O O Hf O O Hf O O O O Hf O Hf O O Hf O O O O O O Hf Hf Hf O Hf Hf O O O Hf Hf O Hf O O O Hf O Hf O O O O O O O O Hf Hf O O Hf O O Y O O Y O O O Ge Y Ge O Y Y O O O Y O O", "tags": "010001100100101110101101100111011110100001101111011100001100000110101010222211121121122122122121222111221222211122111111122211121211212121222211111111111111111111111", "positions_angstrom": [[2.609, 7.785, 8.129], [5.816, 5.412, 11.376], [5.663, 5.964, 8.346], [4.306, 8.141, 6.181], [8.296, 1.01, 6.017], [7.624, 7.036, 12.352], [8.724, 0.398, 12.13], [8.242, 5.737, 7.341], [5.286, 4.387, 8.28], [7.903, 3.309, 12.743], [10.488, 8.053, 6.295], [6.395, 3.799, 7.27], [4.134, 1.356, 9.47], [2.153, 3.563, 5.561], [5.316, 3.584, 9.636], [1.158, 9.744, 9.526], [0.907, 5.93, 11.192], [8.825, 5.439, 5.854], [2.327, 8.485, 9.565], [3.838, 4.085, 7.618], [4.273, 0.256, 12.428], [1.579, 7.281, 10.394], [0.274, 1.742, 5.85], [8.083, 1.872, 11.932], [5.436, 8.394, 12.073], [6.728, 1.001, 6.348], [0.624, 3.317, 6.095], [4.738, 9.681, 11.383], [7.733, 6.665, 9.747], [9.542, 10.468, 10.671], [6.477, 1.127, 7.975], [5.417, 0.453, 9.023], [8.72, 3.389, 14.108], [5.934, 10.345, 10.413], [4.136, 3.152, 11.746], [6.797, 8.0, 7.365], [1.057, 3.496, 9.233], [1.538, 8.068, 5.777], [9.853, 0.628, 8.045], [2.889, 5.972, 6.105], [6.051, 10.086, 5.924], [2.635, 5.336, 13.838], [0.519, 2.043, 9.801], [4.785, 4.361, 5.201], [2.425, 6.699, 14.594], [2.605, 3.406, 9.65], [3.987, 2.807, 10.175], [0.086, 0.529, 9.494], [9.567, 6.902, 5.557], [0.556, 4.783, 10.064], [6.845, 8.371, 12.861], [7.383, 5.868, 11.282], [9.976, 4.324, 5.525], [4.895, 9.647, 8.245], [7.15, 6.618, 8.158], [6.222, 2.207, 5.364], [1.787, 5.328, 12.396], [10.016, 6.649, 11.492], [7.487, 4.775, 5.092], [0.604, 3.731, 7.649], [3.409, 4.463, 6.084], [5.507, 8.925, 6.927], [6.265, 3.812, 5.65], [5.118, 4.32, 12.39], [3.536, 9.054, 10.432], [0.049, 7.833, 7.946], [9.602, 0.457, 13.448], [2.859, 7.511, 6.545], [8.203, 4.504, 11.622], [9.984, 9.557, 5.946], [7.756, 9.618, 12.293], [9.77, 0.587, 6.438], [8.896, 3.63, 21.894], [1.904, 8.881, 21.901], [7.147, 10.295, 22.38], [3.647, 1.235, 23.908], [0.257, 4.724, 20.001], [3.602, 0.854, 18.443], [1.896, 3.339, 19.8], [5.398, 2.382, 23.482], [1.848, 9.771, 18.123], [3.647, 2.217, 20.015], [3.652, 8.926, 23.86], [0.112, 0.747, 18.514], [4.22, 7.234, 17.026], [1.9, 6.16, 22.092], [7.15, 6.486, 23.904], [1.898, 6.928, 18.253], [7.148, 5.045, 22.378], [1.899, 3.632, 21.897], [6.901, 7.045, 16.752], [5.402, 3.628, 21.896], [3.648, 10.294, 22.383], [0.17, 9.198, 15.374], [8.898, 8.879, 21.898], [7.189, 5.955, 18.413], [0.15, 6.486, 23.906], [5.397, 0.908, 22.094], [7.149, 1.236, 23.904], [8.917, 1.962, 18.081], [0.058, 6.003, 18.228], [5.471, 4.852, 18.325], [8.898, 2.383, 23.479], [3.65, 3.677, 23.854], [6.851, 7.476, 19.705], [1.901, 7.63, 23.484], [1.899, 0.909, 22.093], [0.148, 1.237, 23.906], [3.651, 6.484, 23.904], [0.056, 2.187, 20.028], [3.756, 7.5, 19.89], [3.583, 4.773, 20.272], [0.149, 10.296, 22.382], [3.649, 5.045, 22.378], [8.934, 8.586, 19.821], [0.159, 10.008, 20.226], [5.407, 3.323, 19.747], [3.733, 5.985, 18.489], [7.258, 4.801, 20.248], [2.779, 4.254, 17.949], [5.093, 9.736, 18.11], [5.4, 7.632, 23.48], [1.899, 2.382, 23.482], [0.148, 8.927, 23.857], [5.332, 8.774, 19.862], [3.587, 10.079, 20.213], [3.206, 1.977, 16.318], [8.899, 0.906, 22.092], [1.887, 8.551, 19.755], [5.397, 8.88, 21.895], [5.564, 8.602, 16.19], [7.152, 9.959, 20.205], [5.4, 6.157, 22.089], [9.15, 9.734, 18.173], [7.146, 8.928, 23.854], [5.305, 1.921, 18.182], [7.149, 3.679, 23.856], [1.802, 1.856, 18.36], [0.146, 3.678, 23.853], [0.149, 5.046, 22.379], [8.9, 7.632, 23.483], [8.9, 6.158, 22.092], [0.174, 7.476, 19.951], [8.84, 3.329, 19.752], [0.584, 4.037, 16.901], [7.138, 2.283, 19.966], [9.779, 8.036, 9.94], [10.458, 1.312, 16.144], [8.723, 4.593, 18.013], [7.101, 0.627, 18.279], [4.206, 5.132, 13.419], [2.307, 4.014, 14.768], [6.677, 8.346, 14.435], [2.204, 3.418, 16.455], [9.293, 3.177, 16.18], [0.291, 0.307, 14.737], [3.896, 9.506, 15.487], [3.694, 0.839, 14.392], [2.018, 8.039, 16.15], [6.304, 3.484, 13.118], [1.732, 0.654, 13.912], [7.105, 9.89, 16.47], [8.794, 8.328, 16.336], [0.007, 6.854, 16.451], [8.895, 7.142, 18.373]]}, "structure_after_r2SCAN": {"cell_angstrom": [10.5, 10.5, 29.0], "elements": "O O O O O O Si O Si Si Si O O O O O Si Si Si O O O O O O Si Si Si O O O Si O O O O Si O O O O Si O O O O Si Si O O Si Si O O Si O O O O O Si Si Si Si O O O Si O O O Si O O Hf O O Hf Hf Hf O O O Hf O O O O Hf O O O Hf O O Hf O O O O Hf O Hf O O Hf O O O O O O Hf Hf Hf O Hf Hf O O O Hf Hf O Hf O O O Hf O Hf O O O O O O O O Hf Hf O O Hf O O Y O O Y O O O Ge Y Ge O Y Y O O O Y O O", "tags": "010001100100101110101101100111011110100001101111011100001100000110101010222211121121122122122121222111221222211122111111122211121211212121222211111111111111111111111", "positions_angstrom": [[2.609, 7.785, 8.129], [5.768, 5.439, 11.282], [5.663, 5.964, 8.346], [4.306, 8.141, 6.181], [8.296, 1.01, 6.017], [7.579, 6.915, 12.373], [8.753, 0.38, 11.938], [8.242, 5.737, 7.341], [5.286, 4.387, 8.28], [7.912, 3.274, 12.484], [10.488, 8.053, 6.295], [6.395, 3.799, 7.27], [4.113, 1.366, 9.426], [2.153, 3.563, 5.561], [5.318, 3.564, 9.626], [1.335, 9.905, 9.362], [0.886, 6.05, 11.101], [8.825, 5.439, 5.854], [2.338, 8.562, 9.517], [3.838, 4.085, 7.618], [4.261, 0.319, 12.237], [1.472, 7.467, 10.372], [0.274, 1.742, 5.85], [8.017, 1.809, 11.698], [5.528, 8.434, 12.012], [6.728, 1.001, 6.348], [0.624, 3.317, 6.095], [4.77, 9.673, 11.312], [7.71, 6.719, 9.727], [9.745, 10.527, 10.615], [6.477, 1.127, 7.975], [5.407, 0.467, 9.002], [8.841, 3.431, 13.752], [5.972, 10.356, 10.362], [4.131, 3.139, 11.751], [6.797, 8.0, 7.365], [1.082, 3.576, 9.219], [1.538, 8.068, 5.777], [9.853, 0.628, 8.045], [2.889, 5.972, 6.105], [6.051, 10.086, 5.924], [2.652, 5.508, 13.685], [0.546, 2.13, 9.762], [4.785, 4.361, 5.201], [2.524, 6.93, 14.333], [2.623, 3.47, 9.666], [3.979, 2.802, 10.168], [0.21, 0.607, 9.421], [9.567, 6.902, 5.557], [0.584, 4.91, 9.96], [6.999, 8.4, 12.671], [7.349, 5.855, 11.193], [9.976, 4.324, 5.525], [4.895, 9.647, 8.245], [7.15, 6.618, 8.158], [6.222, 2.207, 5.364], [1.874, 5.476, 12.214], [9.96, 6.686, 11.428], [7.487, 4.775, 5.092], [0.604, 3.731, 7.649], [3.409, 4.463, 6.084], [5.507, 8.925, 6.927], [6.265, 3.812, 5.65], [5.127, 4.35, 12.33], [3.594, 8.99, 10.395], [0.049, 7.833, 7.946], [9.42, 0.442, 13.372], [2.859, 7.511, 6.545], [8.15, 4.455, 11.335], [9.984, 9.557, 5.946], [8.002, 9.42, 11.82], [9.77, 0.587, 6.438], [8.958, 4.163, 21.48], [1.965, 9.414, 21.487], [7.208, 10.828, 21.965], [3.708, 1.768, 23.494], [0.295, 5.262, 19.621], [3.673, 1.374, 18.028], [1.941, 3.9, 19.402], [5.46, 2.915, 23.068], [1.935, 10.341, 17.772], [3.662, 2.737, 19.585], [3.714, 9.459, 23.445], [0.178, 1.246, 18.124], [4.266, 7.784, 16.639], [1.961, 6.692, 21.677], [7.211, 7.018, 23.49], [1.949, 7.426, 17.83], [7.21, 5.578, 21.964], [1.961, 4.164, 21.483], [6.9, 7.652, 16.473], [5.463, 4.161, 21.481], [3.709, 10.827, 21.969], [0.384, 9.718, 15.176], [8.96, 9.412, 21.484], [7.255, 6.496, 18.063], [0.212, 7.018, 23.492], [5.459, 1.44, 21.68], [7.21, 1.769, 23.49], [8.99, 2.48, 17.685], [0.107, 6.51, 17.796], [5.539, 5.399, 17.937], [8.959, 2.915, 23.065], [3.711, 4.21, 23.439], [6.942, 8.014, 19.364], [1.962, 8.163, 23.07], [1.96, 1.442, 21.679], [0.21, 1.77, 23.492], [3.712, 7.016, 23.49], [0.144, 2.702, 19.612], [3.834, 8.018, 19.456], [3.634, 5.304, 19.859], [0.21, 10.829, 21.968], [3.71, 5.578, 21.964], [8.994, 9.11, 19.413], [0.216, 10.537, 19.821], [5.449, 3.85, 19.338], [3.786, 6.488, 18.066], [7.328, 5.332, 19.847], [2.905, 4.724, 17.538], [5.15, 10.27, 17.694], [5.461, 8.164, 23.066], [1.96, 2.915, 23.068], [0.209, 9.46, 23.443], [5.403, 9.298, 19.463], [3.678, 10.596, 19.814], [3.31, 2.31, 15.983], [8.96, 1.439, 21.677], [1.963, 9.066, 19.361], [5.458, 9.412, 21.481], [5.616, 9.172, 15.841], [7.206, 10.5, 19.787], [5.461, 6.69, 21.675], [9.207, 10.272, 17.765], [7.208, 9.461, 23.44], [5.37, 2.46, 17.793], [7.21, 4.212, 23.442], [1.835, 2.468, 17.853], [0.207, 4.211, 23.439], [0.21, 5.579, 21.965], [8.961, 8.164, 23.068], [8.961, 6.691, 21.678], [0.244, 8.018, 19.53], [8.904, 3.857, 19.355], [0.605, 4.521, 16.718], [7.198, 2.827, 19.558], [9.717, 8.148, 9.951], [10.615, 1.868, 15.774], [8.743, 5.116, 17.608], [7.167, 1.169, 17.879], [4.238, 5.144, 13.383], [2.138, 4.228, 14.556], [6.991, 8.76, 14.199], [2.167, 3.673, 16.277], [9.359, 3.69, 15.845], [0.33, 0.768, 14.416], [3.927, 9.97, 15.035], [3.601, 1.332, 13.975], [2.149, 8.459, 15.75], [6.344, 3.49, 12.971], [1.611, 1.2, 13.383], [7.154, 10.474, 16.058], [8.849, 8.855, 15.928], [0.022, 7.3, 16.006], [8.959, 7.673, 17.963]]}, "run_times": ["melt and quench of 2 cells with the learned potential PET-MAD, 64 runs (165 atoms): 2,286 to 6,324 s each on 4 vCPUs (AMD EPYC, Intel Xeon).", "r²SCAN relaxation, 128 runs (165 atoms): 93 to 1,275 s each on 16 vCPUs (AMD EPYC, Intel Xeon).", "HSE06 single point, 4 runs (165 atoms): 415 to 929 s each on 16 vCPUs (AMD EPYC, Intel Xeon)."]}